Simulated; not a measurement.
{"material": "amorphous Zn₄₂Sn₂₇W₁₈Si₁₃ oxide", "nominal_atomic_percent": {"O": 63.77, "Si": 4.71, "Sn": 9.78, "W": 6.52, "Zn": 15.22}, "how_its_cells_were_made": "The learned potential PET-MAD-S 1.6 cooled 6 melts of about 99 atoms (starting temperature 3200 to 3800 K) at 71 to 84 K/ps, with its pressure corrected to DFT's, to 45% of their starting temperature, and then to 300 K in a few ps. VASP, in r²SCAN+rVV10 without spin, then relaxed each glass's atoms and volume at 0 K. Springs kept the hot anions from pairing. So fast a quench leaves more disorder than a real glass has, and the composition may really crystallise or unmix.", "cell": "Number 6 of 6. One cell's values scatter about the glass's.", "atoms_in_the_cell": {"O": 64, "Si": 5, "Sn": 9, "W": 7, "Zn": 15}, "structure": {"method": "A learned potential's quench, last relaxed in r²SCAN+rVV10 by our DFT code.", "cubic_cell_side_angstrom": 10.951, "positions_angstrom": {"O": [[5.58, 10.35, 8.21], [8.6, 8.94, 6.29], [3.91, 3.86, 5.7], [9.66, 0.41, 9.38], [10.39, 5.53, 1.0], [0.12, 9.56, 5.24], [4.03, 7.71, 7.21], [2.1, 5.19, 2.01], [9.14, 0.24, 0.8], [7.26, 10.21, 10.28], [0.89, 3.59, 6.56], [10.43, 7.11, 6.72], [6.26, 6.68, 9.15], [1.39, 0.13, 10.42], [5.55, 8.32, 0.06], [10.25, 4.33, 3.99], [1.47, 4.92, 10.28], [9.53, 7.03, 3.66], [0.95, 7.88, 2.91], [8.29, 10.73, 4.5], [10.62, 1.38, 5.02], [5.56, 5.62, 6.81], [3.71, 9.17, 9.55], [3.91, 6.15, 10.22], [5.93, 2.09, 5.99], [1.51, 10.61, 2.35], [0.58, 2.94, 1.52], [4.17, 9.77, 2.42], [8.1, 4.72, 2.35], [8.17, 0.78, 6.97], [7.03, 1.83, 9.03], [4.41, 3.48, 10.8], [9.14, 3.37, 6.27], [9.8, 9.63, 2.65], [7.0, 10.38, 2.25], [9.89, 5.64, 9.18], [5.49, 1.73, 3.29], [10.88, 8.65, 0.18], [9.15, 3.36, 0.15], [8.46, 8.05, 0.81], [1.73, 6.54, 5.42], [7.25, 4.36, 8.43], [2.85, 5.2, 7.77], [6.55, 4.24, 4.43], [4.6, 3.56, 8.14], [6.1, 6.02, 0.84], [1.71, 7.99, 8.62], [6.71, 7.54, 3.59], [2.88, 9.98, 7.2], [2.54, 8.21, 1.0], [7.89, 6.64, 7.1], [1.5, 3.15, 4.07], [2.96, 2.04, 1.67], [9.0, 1.83, 2.8], [4.8, 0.39, 10.82], [2.71, 9.14, 4.48], [2.9, 1.17, 5.33], [10.77, 3.03, 9.24], [0.38, 0.26, 7.21], [6.74, 2.42, 0.73], [4.07, 3.82, 3.24], [2.27, 2.27, 8.58], [9.18, 8.4, 8.77], [5.72, 9.93, 5.2]], "Si": [[5.39, 6.72, 10.52], [3.1, 8.65, 8.11], [4.25, 4.73, 7.05], [6.78, 5.8, 7.9], [9.06, 7.74, 7.33]], "Sn": [[3.05, 3.97, 9.45], [9.59, 10.77, 6.1], [10.16, 7.6, 1.79], [0.19, 7.49, 4.81], [0.57, 1.18, 8.97], [9.72, 3.65, 2.16], [1.77, 10.61, 5.72], [8.23, 1.53, 10.52], [9.18, 9.48, 10.4]], "W": [[5.44, 10.0, 9.93], [8.64, 0.02, 2.7], [2.48, 9.19, 2.58], [10.56, 4.54, 10.28], [5.33, 3.04, 4.58], [10.62, 3.16, 5.35], [2.38, 3.54, 2.61]], "Zn": [[6.77, 4.29, 1.08], [7.74, 5.95, 3.71], [1.28, 1.14, 1.08], [2.51, 6.32, 0.55], [2.57, 2.51, 6.62], [4.31, 8.77, 5.7], [6.74, 7.92, 1.71], [7.36, 8.82, 4.79], [1.45, 6.53, 7.3], [1.64, 9.11, 10.33], [5.94, 3.28, 9.56], [5.43, 10.76, 3.48], [6.36, 0.21, 6.63], [7.75, 2.67, 7.41], [4.86, 1.96, 1.1]]}}, "density": {"method": "The volume that VASP's r²SCAN+rVV10 gave after the learned potential's quench.", "known_error": "It was 4% from the measured density (root mean square) in 45 oxide glasses and dense films.", "g_per_cm3": 5.69}, "thermal_conductivity": {"method": "Calculated by the harmonic theory of Allen and Feldman, in r²SCAN+rVV10 without spin, by our plane-wave PAW DFT code. That relaxed the cell's atoms again at its volume, to 0.003 eV/Å, and found its force constants by perturbation theory, at 500 eV and Γ. They were interpolated to 4×4×4 wavevectors, with the long-ranged forces of the Born charges. A mode's diffusivity sums its couplings to the others by the heat flux, and we gave that sum's delta function a Gaussian's standard deviation of 1.1 meV, which is four spacings of the lower half of the modes. The modes have Bose–Einstein statistics, and the structure is frozen at every temperature. Anharmonicity, the long free paths of sound waves, any electrons' heat and a film's interfaces are left out.", "known_error": "It usually reads low, and it failed its check on films. For about 55 bulk oxide glasses at room temperature, it gave a median 0.8 of the measured value, and 0.65 to 1.1 for eight in ten. About a quarter of those were measured as diffusivities, which we multiplied by our own heat capacities. For 19 oxide and nitride films the median was 0.8 too, but that range was 0.5 to 1.6, and it predicted the changes between one laboratory's films no better than assuming none. In–Zn and In–Ga–Zn oxides read 0.45 to 0.75, and no oxide of Hf or Zr could be checked. Other temperatures are nearly unchecked, and the cold values can be much lower still, as Si₃N₄'s was at 100 K.", "at_300_k_w_per_m_k": 0.615, "along_x_y_and_z_at_300_k_w_per_m_k": [0.619, 0.574, 0.653], "by_temperature_w_per_m_k": {"100 K": 0.375, "150 K": 0.476, "200 K": 0.54, "250 K": 0.584, "300 K": 0.615, "400 K": 0.655, "500 K": 0.677, "600 K": 0.691}}, "dielectric_response": {"method": "Perturbation theory in r²SCAN+rVV10 by our DFT code, on a shifted 2×2×2 mesh, with the ions' part from the harmonic modes at Γ. One soft mode can dominate that part in a cell.", "known_error": "These weren't themselves checked against measurements. In 356 oxide cells both constants were a median 2% above those of a method in VASP, whose static constant erred by about 25% against measured oxides. That one was 1.6 to 1.8 times too high for five of nine films with much La or Zr, and only 0.4 to 0.6 of the four highest measured constants, those of Nb₂O₅, SrTa₂O₆, LaLuO₃ and a bismuth borate.", "electronic_dielectric_constant": 3.76, "static_dielectric_constant": 14.8, "mean_born_charges_e": {"O": -1.93, "Si": 3.44, "Sn": 4.05, "W": 5.19, "Zn": 2.25}}, "run_times": ["r²SCAN+rVV10 relaxation, perturbation theory with a field and Allen–Feldman sums in our DFT code (100 atoms): 600 s on 16 vCPUs (AMD EPYC)."]}